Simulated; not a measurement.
{"property": "how strain changes a hop's barrier", "host": "WC-type TaN", "formula": "TaN", "defect": "C on a site of N paired with a vacancy of N", "symbol": "C_N–v_N", "method": "Plane-wave PAW DFT, in a supercell of 96 sites with 5×5×4 k-points, Methfessel–Paxton smearing of 0.2 eV and the defect's own symmetry, at 0 K and without vibrations, dispersion or spin–orbit coupling. The starts are the lowest form and the highest saddle of the lowest path for long-range travel that a search with elastic bands had found in r²SCAN, without strain and with an older build. That path keeps the vacancy within 4.2 Å of the guest. PBEsol relaxed the atoms to 0.005 eV/Å without strain, and to 0.01 at each strain of the series. The saddle, to twice those forces, came from a minimum-mode search on 2×2×2 k-points that tested its curvature and order once but not its ends, and was mostly followed by relaxations across that mode and our own Newton steps along it. r²SCAN and RPBE each moved the atoms again, without strain. Each method has its own lattice and elastic constants, and its cutoff's middle is 510 eV in PBEsol, 570 eV in r²SCAN and 510 eV in RPBE. Each relaxed cell was searched for lower electronic states of that symmetry. A strained one starts from the unstrained structure and magnetic order, so another form may come lower under strain. Dipoles come from the stress less the perfect supercell's, averaged over the defect's own symmetry.", "known_error": "This kind missed its check against measurements. The main methods missed five measured migration volumes, all small and four of them in metals, by 93% of their mean size on average, and one in its sign. PBEsol came within 15% on average of ten activation volumes of diffusion in Cu, Ag, Au and Al, but those are mostly the vacancy's formation. Five interstitials' anisotropies at rest in bcc metals came within 4% on average, though four were measured only as one range. No compound or saddle's anisotropy was checked. The k-mesh suits the barrier and the migration volume, in which its error mostly cancels, but is coarse for each state's own relaxation volume and dipole. ", "definitions": "Strain and stress are positive in tension. The conventional cell's a lies along x and its b in the plane of x and y, and tensors are listed as xx, yy, zz, yz, xz and xy. The elastic dipole is minus the formation energy's slope in the strain, with the atoms' chemical potentials fixed. The relaxation volume is that energy's slope in the pressure, where 1 Å³ is 6.24 meV/GPa. It's the crystal's change of volume at a fixed number of sites. An atom's listed neighbours are only its nearest, and may leave out bonds that are over about a tenth longer. So these volumes and the series leave out the new site that a vacancy's atom may take elsewhere, which its formation volume and enthalpy would include. The barrier is the saddle's energy over the lowest form's, which needn't lie beside it, and leaves out the defect's formation. The migration dipole is the saddle's less the mean over the lowest form's orientations, and a positive migration volume means that pressure raises the barrier. Under biaxial strain the crystal is a film on the named plane with a free face, and under uniaxial stress a bar along the named direction with free sides, both by linear elasticity. Slopes are for the printed orientation under each equivalent plane or direction. The series takes at each sign the one that lowers the energy most, as if the defect could turn, and does so for the form and the saddle separately, so it gives the easiest copy of this hop, which needn't be enough for long-range travel. The barrier's slopes hold only while a strain splits the lowest form's orientations by less than kT.", "notes": ["In this host the slopes under biaxial strain or uniaxial stress may depend on the k-mesh. In three of eight repeats on a finer k-mesh in non-cubic metals, a single defect's slope under biaxial strain or uniaxial stress moved by 12 to 17%, while its volume held.", "Another form lay within 0.15 eV of the lowest, and could fall below it under strain.", "The series changes the barrier by more than the margin at which the search met another saddle on this path. No such rival was strained, so at the larger strains this needn't be the barrier to travel.", "Without strain, one such path runs only within one plane, or any equivalent one, and the search found none as low that spreads further.", "In PBEsol the program doubted the state or energy of the lowest form (carriers_across_gap).", "In RPBE the program doubted the state or energy of the lowest form (carriers_across_gap)."], "host_crystal": {"space_group": "P-6m2", "a_b_c_Å": {"PBEsol": [2.924, 2.924, 2.871], "r²SCAN": [2.936, 2.936, 2.885], "RPBE": [2.964, 2.964, 2.913]}, "volume_per_atom_Å3": {"PBEsol": 10.63, "r²SCAN": 10.77, "RPBE": 11.08}, "bulk_modulus_GPa": {"PBEsol": 359, "r²SCAN": 356, "RPBE": 319}, "elastic_constants_in_PBEsol_GPa": {"C11": 666, "C12": 216, "C13": 156, "C33": 852, "C44": 254, "C66": 225}}, "lowest_form": {"structure_in_PBEsol": {"point_group_within_0.04_Å": "m", "in_words": "One C has 6 Ta at 2.21 to 2.22 Å, and lies on a site of N, which in the perfect crystal has 6 neighbours at a mean 2.22 Å. A site of N, which in the perfect crystal has 6 neighbours at a mean 2.22 Å, is empty, with 6 Ta at 2.23 Å from its middle.", "nearest_atoms_Å": ["C -1.45 0.00 0.00", "Ta -0.01 0.85 1.45", "Ta -1.46 -1.69 1.43", "Ta -0.01 0.85 -1.45", "Ta -1.46 -1.69 -1.43", "Ta -2.93 0.84 -1.43", "Ta -2.93 0.84 1.43", "Ta 1.45 -1.70 -1.45", "Ta 2.91 0.84 1.45", "Ta 1.45 -1.70 1.45", "Ta 2.91 0.84 -1.45"]}, "Bader_charges_and_volumes_in_PBEsol": "C -1.65 e and 10.3 Å³; the perfect host's N -1.57 e and 9.6 Å³; the perfect host's Ta +1.57 e and 11.6 Å³", "elastic_dipole_eV": {"PBEsol": [-0.2, 1.4, 5.0, 0.0, 0.0, 0.0], "r²SCAN": [0.2, 1.8, 5.9, 0.0, 0.0, 0.0], "RPBE": [0.1, 1.5, 5.1, 0.0, 0.0, 0.0]}, "relaxation_volume_Å3": {"PBEsol": 0.8, "r²SCAN": 1.1, "RPBE": 1.0}}, "saddle": {"structure_in_PBEsol": {"point_group_within_0.04_Å": "m", "in_words": "One C has 6 Ta at 2.13 to 2.26 Å and 1 N at 2.18 Å, and lies 0.16 Å from a site of N, which in the perfect crystal has 6 neighbours at a mean 2.22 Å. One N lies between the sites, with 2 Ta at 2.03 Å, 1 C at 2.18 Å and 2 Ta at 2.19 Å. A site of N, which in the perfect crystal has 6 neighbours at a mean 2.22 Å, is empty, with 6 Ta at 2.21 to 2.23 Å from its middle. A site of N, which in the perfect crystal has 6 neighbours at a mean 2.22 Å, is empty, with 6 Ta at 2.21 to 2.25 Å from its middle.", "nearest_atoms_Å": ["C -1.60 1.00 0.00", "N 0.14 -0.31 0.00", "Ta 1.50 -0.76 -1.45", "Ta 1.50 -0.76 1.45", "Ta -2.96 1.78 -1.44", "Ta -2.96 1.78 1.44", "Ta -1.47 -0.75 1.41", "Ta -1.47 -0.75 -1.41", "Ta -0.03 1.74 1.42", "Ta -0.03 1.74 -1.42", "Ta 0.00 -3.33 -1.43", "Ta 2.95 1.77 1.43", "Ta 0.00 -3.33 1.43", "Ta 2.95 1.77 -1.43"]}, "Bader_charges_and_volumes_in_PBEsol": "C -1.52 e and 9.4 Å³; N -1.60 e and 9.7 Å³", "elastic_dipole_eV": {"PBEsol": [14.0, 3.8, 0.4, 0.0, 0.0, -3.2], "r²SCAN": [16.2, 6.1, -0.5, 0.0, 0.0, -3.2], "RPBE": [14.5, 5.6, 0.0, 0.0, 0.0, -3.2]}, "relaxation_volume_Å3": {"PBEsol": 2.9, "r²SCAN": 3.5, "RPBE": 3.5}}, "hop": {"largest_moves_between_its_ends": "N by (1.5, 2.5, 0.0) Å", "barrier_eV": {"PBEsol": 4.13, "r²SCAN": 4.67, "RPBE": 4.07}, "migration_dipole_eV": {"PBEsol": [13.4, 3.2, -4.6, 0.0, 0.0, -3.2], "r²SCAN": [15.2, 5.1, -6.4, 0.0, 0.0, -3.2], "RPBE": [13.7, 4.8, -5.2, 0.0, 0.0, -3.2]}, "migration_volume_Å3": {"PBEsol": 2.0, "r²SCAN": 2.4, "RPBE": 2.5}, "slopes_of_the_barrier": {"meV_per_%_of_biaxial_strain": {"(0 0 1)": {"PBEsol": -183, "r²SCAN": -226, "RPBE": -203}}, "meV_per_%_of_strain_under_uniaxial_stress": {"[1 0 0]": {"PBEsol": -131, "r²SCAN": -145, "RPBE": -129}, "[1 1 0]": {"PBEsol": 5, "r²SCAN": -12, "RPBE": -7}, "[0 1 0]": {"PBEsol": -68, "r²SCAN": -83, "RPBE": -79}}}, "classical_rates_with_an_assumed_prefactor_of_1e13_per_s": {"at_400_°C": {"log10_of_hops_per_s": {"PBEsol": -17.9, "r²SCAN": -22.0, "RPBE": -17.5}, "factor_at_1_GPa_of_pressure": {"PBEsol": 0.8, "r²SCAN": 0.77, "RPBE": 0.76}, "range_of_the_methods_in_decades": 4.4}}}, "agreement_of_the_methods": "Each of the defect's volumes and slopes has 3 methods. Of the 7 that aren't close to zero, they differ on the sign of 1 (the uniaxial slope for the barrier on [1 1 0]), and their range is a median 19% of the largest size.", "series_in_PBEsol": {"hydrostatic_pressure": {"volume_change_%": [-1.5, 0.0, 1.5], "pressure_GPa": [5.57, 0.0, -5.19], "lowest_form": {"mean_distance_from_C_to_its_6_nearest_Ta_Å": [2.205, 2.216, 2.226], "mean_distance_from_an_empty_site_of_N_to_its_neighbours_Å": [2.215, 2.23, 2.244]}, "saddle": {"mean_distance_from_C_to_its_6_nearest_Ta_Å": [2.2, 2.21, 2.22], "mean_distance_from_an_empty_site_of_N_to_its_neighbours_less_any_that_has_left_its_site_Å": [2.213, 2.226, 2.239]}, "barrier_eV": [4.194, 4.127, 4.058]}, "biaxial_strain_on_(0 0 1)": {"strain_%": [-2.0, -1.0, 0.0, 1.0, 2.0], "stress_GPa": [-17.87, -8.59, 0.0, 7.93, 15.24], "volume_change_per_unit_strain": 1.63, "lowest_form": {"mean_distance_from_C_to_its_6_nearest_Ta_Å": [2.199, 2.207, 2.216, 2.225, 2.233], "mean_distance_from_an_empty_site_of_N_to_its_neighbours_Å": [2.207, 2.218, 2.23, 2.242, 2.255]}, "saddle": {"mean_distance_from_C_to_its_6_nearest_Ta_Å": [2.194, 2.202, 2.21, 2.218, 2.226], "mean_distance_from_an_empty_site_of_N_to_its_neighbours_less_any_that_has_left_its_site_Å": [2.204, 2.215, 2.226, 2.239, 2.252]}, "barrier_eV": [4.449, 4.299, 4.127, 3.932, 3.714]}, "uniaxial_stress_along_[1 0 0]_unless_another_is_named": {"strain_%": [-1.0, 0.0, 1.0], "stress_GPa": [-6.01, 0.0, 5.63], "volume_change_per_unit_strain": 0.58, "lowest_form": {"direction": ["[1 0 0]", null, "[1 1 0]"], "mean_distance_from_C_to_its_6_nearest_Ta_Å": [2.213, 2.216, 2.219], "mean_distance_from_an_empty_site_of_N_to_its_neighbours_Å": [2.225, 2.23, 2.234]}, "saddle": {"direction": ["[1 1 0]", null, "[1 0 0]"], "mean_distance_from_C_to_its_6_nearest_Ta_Å": [2.206, 2.21, 2.212], "mean_distance_from_an_empty_site_of_N_to_its_neighbours_less_any_that_has_left_its_site_Å": [2.223, 2.226, 2.231]}, "barrier_eV": [4.125, 4.127, 3.994]}}, "run_times": ["PBEsol relaxation and search for lower states of the perfect supercell, in the DFT code (96 atoms): 102 s on 32 vCPUs (AMD EPYC).", "PBEsol relaxation and search for lower states, in the DFT code (95 atoms): 744 s on 32 vCPUs (AMD EPYC 9755).", "PBEsol relaxations and searches for lower states under strain of the perfect supercell, in the DFT code, 4 runs (96 atoms): 244 to 981 s each on 32 vCPUs (AMD EPYC, Intel Xeon).", "PBEsol relaxations and searches for lower states under strain, in the DFT code, 3 runs (95 atoms): 757 to 3,174 s each on 32 vCPUs (AMD EPYC, Intel Xeon).", "PBEsol saddle search, in the DFT code (95 atoms): 940 s on 32 vCPUs (AMD EPYC 9755).", "PBEsol saddle search and search for lower states, in the DFT code (95 atoms): 967 s on 32 vCPUs (AMD EPYC).", "PBEsol saddle searches and searches for lower states under strain, in the DFT code, 3 runs (95 atoms): 1,118 to 16,195 s each on 32 vCPUs (AMD EPYC, Intel Xeon).", "r²SCAN relaxation and search for lower states of the perfect supercell, in the DFT code (96 atoms): 177 s on 32 vCPUs (AMD EPYC).", "r²SCAN relaxation and search for lower states, in the DFT code (95 atoms): 710 s on 32 vCPUs (AMD EPYC).", "r²SCAN saddle search and search for lower states, in the DFT code (95 atoms): 20,007 s on 32 vCPUs (Intel Xeon).", "RPBE relaxation and search for lower states of the perfect supercell, in the DFT code (96 atoms): 99 s on 32 vCPUs (AMD EPYC).", "RPBE relaxation and search for lower states, in the DFT code (95 atoms): 443 s on 32 vCPUs (AMD EPYC).", "RPBE saddle search and search for lower states, in the DFT code (95 atoms): 1,622 s on 32 vCPUs (Intel Xeon)."]}